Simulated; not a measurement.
{"formula": "RbAuO", "space_group": "I4/mmm", "property": "Bader charges", "method": {"name": "r²SCAN, with Bader's analysis of the density", "program": "our DFT code", "known_error": "In our tests on over 100 crystals, our DFT code's and VASP's mean charges of an element differed by 0.01 e in the median, and by about 0.3 e at most, in perchlorates, where our DFT code's match a calculation with all the electrons."}, "notes": ["A Bader charge is not an oxidation state: in a salt it's usually smaller, and in an alloy it also counts how the atoms share the space.", "Our own script averages the atoms' charges, and gives any maximum of the density on a bond between two like atoms of a non-metal or metalloid to those atoms.", "The values leave out spin–orbit coupling.", "The remaining notes are on the crystal's structure and ground state.", "In our tests on compounds of Rh, Ir, Pd, Pt or Au with oxygen or a halogen, the gap in r²SCAN was typically 30 to 50% narrower than HSE06's, which may itself be too wide."], "structure": {"cell": {"a": 9.953, "c": 5.833}, "sites": [["Rb", "8i", 0.3063, 0, 0], ["Au", "8h", 0.3506, 0.3506, 0], ["O", "8j", 0.2116, 0.5, 0]], "relaxed_in": "r²SCAN", "starting_structure": "a calculated one from the Materials Project"}, "values": {"mean_charges_e": {"Rb": 0.83, "Au": 0.22, "O": -1.05}, "mean_basin_volumes_Å3": {"Rb": 26.5, "Au": 29.9, "O": 14.2}}, "ground_state": {"method": "r²SCAN", "program": "our DFT code", "energy_above_hull_meV_per_atom": 0, "magnetic_order": "none"}, "notes_on_the_results": {"notes": ["The basins leave out 2% of the cell, where the density is under 0.001 electrons per bohr³."]}, "run_times": {"this_property": ["Our DFT code, r²SCAN single point with Bader charges (12 atoms, 160 k-points): 20 s on 4 vCPUs (AMD EPYC)."]}}